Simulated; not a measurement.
{"title": "First ligand exchange, on α-cristobalite SiO₂(101) with 4.9 single silanols per nm²: Si(OMe)₄ binds at O–H and loses OMe as MeOH, helped by one NH₃ from the gas, which passes the proton on", "sort": "first ligand exchange", "process": "Steps of this sort occur in a precursor's half-cycle of atomic layer deposition. These molecules and this surface are one of many combinations that were calculated for comparison, and need not be a working process.", "equation": "O–H* + Si(OMe)₄ + NH₃ → O–Si(OMe)₃* + MeOH + NH₃", "notation": "A star marks what is bound to the surface. OMe is methoxo. Energies from the gas include the helping molecule's own adsorption.", "surface": "α-cristobalite SiO₂(101) with 4.9 single silanols per nm²", "molecules": ["Si(OMe)₄, tetramethoxysilane", "NH₃, ammonia", "MeOH, methanol"], "series": [{"series": "on α-cristobalite SiO₂(101) with 4.9 single silanols per nm²: SiL₄ binds at O–H and loses L as HL, helped by one NH₃ from the gas, which passes the proton on", "what_changes": "the ligand L", "here": "OMe"}, {"series": "on α-cristobalite SiO₂(101) with 4.9 single silanols per nm²: a precursor of Si binds at O–H and loses OMe as MeOH, helped by one NH₃ from the gas, which passes the proton on", "what_changes": "the rest of the precursor", "here": "Si(OMe)₄"}, {"series": "on α-cristobalite SiO₂(101) with 4.9 single silanols per nm²: Si(OMe)₄ binds at O–H and loses OMe as MeOH, with or without a helper, whose own adsorption counts in energies from the gas", "what_changes": "the helping molecule", "here": "one NH₃ from the gas, which passes the proton on"}], "method": {"slab": "The slab was cut from the bulk crystal, with two sheets of tetrahedra. Its lowest layers are held at the bulk's places, and their cut bonds are capped with H. Its top was annealed with the learned potential PET-MAD-S 1.6, and r²SCAN+rVV10 then chose among several forms. The cell has r²SCAN+rVV10's own lattice constants. For this record DFT relaxed all but the 40 held atoms of the slab's 112 (Si₃₂H₁₆O₆₄), in a periodic cell of 12.86 by 12.86 Å at 99° (1.63 nm²) that is 27.5 Å high. Any DFT that went into making the slab beforehand, as for its lattice constants, was done in our DFT code, another plane-wave PAW code.", "dft": "Plane-wave PAW DFT in VASP 6.6.1, with a cutoff of 500 eV, the Γ point alone, Gaussian smearing of 0.01 eV and a dipole correction. Each gas is one molecule in a box, at the same cutoff. The PAW datasets are VASP's C_GW_new, H_GW, N_GW_new, O_GW_new and Si, whose projectors are applied in real space on slabs. Structures were converged on r²SCAN+rVV10's own forces, to 0.03 eV/Å unless a doubt says otherwise, by our optimiser, in which a learned potential only chooses the next point. Each energy is then a single point from a fresh start, with its total moment held at a whole number. Where a closed shell on a slab had orbitals that polarise easily, or a narrow gap, a start with opposed moments was tried too, and a triplet if that won, if the gap was narrow or, in r²SCAN+rVV10, if one atom had filled and empty levels close together. A molecule with a small gap was tried at other total moments. Other methods began from r²SCAN+rVV10's moments, and on a slab kept an open shell's total. The lowest state is given, and that search can miss a lower one. The values in HSE06-D3(BJ), rev-vdW-DF2 and RPBE are such single points on r²SCAN+rVV10's structures, and not those methods' own minima or saddles. RPBE has no dispersion term, so can put a state that dispersion binds, as it does a large adsorbed molecule, far too high. Short launches in RPBE start each run, seed its spins, and print the charges of r²SCAN+rVV10's orbitals, which they then hold still. Their energies and forces, of which VASP can warn, aren't used.", "search": "Paths were searched with the potential PET-MAD (PET-MAD-S 1.6, learned from r²SCAN without spin), with D3(BJ) added. From 4 choices of reacting atoms it relaxed 224 poses with the bonds half made, tried to climb from 32 of them to saddles, and drove the bonds from 20 other starts, and found 7 paths, repeats included. A second learned potential made 184 further searches for saddles and relaxed 200 poses of the adsorbed gas. The path that is given began as the second potential's proposal. 9 of the lowest paths were then tried in DFT. The record gives one that runs downhill from the gas if there is one, and otherwise the lowest, preferring those without side reactions. Each saddle has a negative curvature in DFT, and was followed down on both sides. A lower path, or another reaction altogether, may exist. Any barrier between the gas and the path's start wasn't searched for in DFT.", "clusters": "A value “on a cluster” is the slab's in HSE06-D3(BJ), plus the named method's less HSE06-D3(BJ)'s on C4H19NO5Si2, which is cut from each structure around the reacting atoms, with H on its 3 cut bonds. A gas is its own cluster. Those runs are PySCF's, all-electron and scalar-relativistic (X2C), with density fitting and no counterpoise correction. The functionals are in x2c-TZVPPall with added diffuse functions, and the VV10 and rVV10 terms are evaluated on densities that were converged without them. Whatever the cluster leaves out, such as most of a molecule's binding by dispersion, stays the hybrid's. As a test of the cut, the change from r²SCAN+rVV10 to HSE06-D3(BJ) in the barrier differs by 0.01 eV between cluster and slab, or 2% of that value. In six other cases, ωB97M-V's values on a cluster lay a mean 0.07 eV (6%) from its values on the whole slab in our DFT code, mostly binding more, and 0.19 eV (25%) for one adsorption.", "zero_point_terms": "They are harmonic, from the vibrations of 16 atoms at and around the reacting bonds, with all the others held. Each is for r²SCAN+rVV10's own states, and needn't suit a method whose value is between others. None is given for a value whose free molecule isn't wholly among those atoms. DFT's are from central differences of 0.03 Å, which soften the turning of an X–H, so that a free H₂'s or HF's reads up to about 200i cm⁻¹. "}, "known_errors": ["This sort of step missed our check against measurements. Against 4 measured apparent activation energies, of silanes with silica's OH and of water with Al–CH₃, with zero-point terms added, r²SCAN+rVV10 was off by 0.27 eV on average (31% of their mean size), and too low in 2. On the same structures the error was 0.26 eV (30%) in HSE06-D3(BJ), 0.28 eV (33%) in rev-vdW-DF2, 0.48 eV (56%) in RPBE. Of 5 differences over 0.3 eV between those cases, r²SCAN+rVV10 had the right sign in 3, and was off by 0.45 eV (55%) on average. One reference was measured in supercritical CO₂, and one is our slope through two measured rates. No barrier of a metal precursor, or on a nitride, was checked. As a rough test of energies, one molecule's ligand exchanges in r²SCAN+rVV10 released this share of a whole cycle's measured heat, which includes the film's condensation: 72% for Al₂O₃. These checks, and any counts of repeated searches, are from calculations in our DFT code, another code. On our DFT code's structures for 81 cases, VASP's barriers and energies differed from that code's by a mean 0.016 eV in r²SCAN+rVV10 (1.4% of their mean size), by 0.009 eV or less in HSE06-D3(BJ) and RPBE (under 1%), and by 0.031 eV in rev-vdW-DF2 (3%). In the 38 quickest of 64 cases that were repeated whole, r²SCAN+rVV10's values differed by a median 0.013 eV (1%). But three of those searches ended with another path or site, and had values up to fourfold, or 1.5 eV, apart.", "In 97 random steps of this kind, searched with one potential, a second search with twice the tries found a path more than 0.1 eV lower, or one with no barrier, in 16, where barriers averaged 0.9 eV. Three slower ones hadn't ended, and neither search can find a mechanism that wasn't among its routes.", "In our DFT code, a finer k-mesh moved barriers and reaction energies by under 0.01 eV on average (under 1%), and by 0.17 eV at most.", "Energies are electronic ones, extrapolated to no smearing, with no zero-point, thermal or entropy terms and no spin–orbit coupling. They hold for this slab and coverage, and the slab's size wasn't varied for this case."], "doubts": ["Some of these results are doubtful; see the notes after them."], "reacting_bonds": {"site_and_mechanism": "at an OH bonded to one Si, with that group's own hydrogen, with NH₃ passing the proton on", "bonds_to_form": ["H109–N134", "H135–O115", "Si113–O105"], "bonds_to_break": ["N134–H135", "O105–H109", "Si113–O115"]}, "outcome": "Two saddles were found on the path. The path's largest rise is from the path's end to the products apart.", "values": [{"quantity": "barrier", "definition": "The energy of saddle 1 less that of the adsorbed complex. It's the path's largest rise from a minimum to a later saddle. The path itself starts 0.22 eV above the latter, and no barrier between those two was calculated.", "eV": {"r²SCAN+rVV10": 0.61, "HSE06-D3(BJ)": 0.76, "rev-vdW-DF2": 0.62, "RPBE": 0.87, "ωB97M-V on a cluster": 0.7}, "agreement": "The slab's 3 methods with dispersion span 0.15 eV, or 25% of r²SCAN+rVV10's value.", "zero_point_term_to_add_eV": {"r²SCAN+rVV10": -0.03}}, {"quantity": "saddle's energy from the gas", "definition": "The energy of saddle 1 less that of the reactants apart. It's negative where the saddle lies below the gas's level.", "eV": {"r²SCAN+rVV10": -1.16, "HSE06-D3(BJ)": -1.03, "rev-vdW-DF2": -1.03, "RPBE": 0.61, "ωB97M-V on a cluster": -1.02}, "agreement": "The slab's 3 methods with dispersion agree on the sign, and span 0.13 eV, or 11% of r²SCAN+rVV10's value. RPBE, without dispersion, has the opposite sign to r²SCAN+rVV10."}, {"quantity": "reverse barrier", "definition": "The energy of saddle 1 less that of the path's end. It's the largest such rise on the way back from the path's end.", "eV": {"r²SCAN+rVV10": 0.63, "HSE06-D3(BJ)": 0.75, "rev-vdW-DF2": 0.6, "RPBE": 0.9, "ωB97M-V on a cluster": 0.74}, "agreement": "The slab's 3 methods with dispersion span 0.15 eV, or 24% of r²SCAN+rVV10's value.", "zero_point_term_to_add_eV": {"r²SCAN+rVV10": -0.04}}, {"quantity": "largest rise", "definition": "Each method's own largest rise from one state to a later one, between the reactants and the products, among the states that it calculated. In r²SCAN+rVV10 it's from the path's end to the products apart.", "eV": {"r²SCAN+rVV10": 1.18, "HSE06-D3(BJ)": 1.09, "rev-vdW-DF2": 1.14, "RPBE": 0.87, "ωB97M-V on a cluster": 1.07}, "agreement": "The slab's 3 methods with dispersion span 0.09 eV, or 8% of r²SCAN+rVV10's value.", "zero_point_term_to_add_eV": {"r²SCAN+rVV10": -0.13}}, {"quantity": "adsorption energy", "definition": "The energy of the adsorbed complex less that of the reactants apart. It's negative where the gas binds, before it reacts. Only places near the reacting sites were searched.", "eV": {"r²SCAN+rVV10": -1.78, "HSE06-D3(BJ)": -1.78, "rev-vdW-DF2": -1.66, "RPBE": -0.26, "ωB97M-V on a cluster": -1.72}, "agreement": "The slab's 3 methods with dispersion agree on the sign, and span 0.12 eV, or 7% of r²SCAN+rVV10's value. RPBE, without dispersion, has the same sign as r²SCAN+rVV10."}, {"quantity": "reaction energy", "definition": "The energy of the products apart less that of the reactants apart. It's negative where the step releases energy. The surface after was relaxed from this path's end, and may not be in its lowest form.", "eV": {"r²SCAN+rVV10": -0.61, "HSE06-D3(BJ)": -0.69, "rev-vdW-DF2": -0.52, "RPBE": -0.05, "ωB97M-V on a cluster": -0.69}, "agreement": "The slab's 3 methods with dispersion agree on the sign, and span 0.17 eV, or 28% of r²SCAN+rVV10's value. RPBE, without dispersion, has the same sign as r²SCAN+rVV10."}, {"quantity": "reaction energy to the lowest product found", "definition": "The same equation's energy, to the lowest product of a separate search over sites and conformers, which a learned potential proposed and DFT relaxed. No path to that product was calculated. This case's series take this value. Its route or site, before it relaxed: at an OH bonded to one Si, with that group's own hydrogen, with NH₃ passing the proton on. In it O98 is bonded to Si113 and Si74; Si113 is bonded to O98, O120, O130 and O125.", "eV": {"r²SCAN+rVV10": -0.87, "HSE06-D3(BJ)": -0.98, "rev-vdW-DF2": -0.8, "RPBE": -0.22}, "agreement": "The slab's 3 methods with dispersion agree on the sign, and span 0.18 eV, or 21% of r²SCAN+rVV10's value. RPBE, without dispersion, has the same sign as r²SCAN+rVV10."}, {"quantity": "reaction energy before anything leaves", "definition": "The energy of the path's end less that of the reactants apart.", "eV": {"r²SCAN+rVV10": -1.79, "HSE06-D3(BJ)": -1.78, "rev-vdW-DF2": -1.64, "RPBE": -0.29, "ωB97M-V on a cluster": -1.76}, "agreement": "The slab's 3 methods with dispersion agree on the sign, and span 0.15 eV, or 8% of r²SCAN+rVV10's value. RPBE, without dispersion, has the same sign as r²SCAN+rVV10."}, {"quantity": "desorption energy of what leaves", "definition": "The energy of the products apart less that of the path's end. It includes the surface's relaxation afterwards, and no barrier to it was searched for.", "eV": {"r²SCAN+rVV10": 1.18, "HSE06-D3(BJ)": 1.09, "rev-vdW-DF2": 1.12, "RPBE": 0.24, "ωB97M-V on a cluster": 1.07}, "agreement": "The slab's 3 methods with dispersion agree on the sign, and span 0.09 eV, or 8% of r²SCAN+rVV10's value. RPBE, without dispersion, has the same sign as r²SCAN+rVV10.", "zero_point_term_to_add_eV": {"r²SCAN+rVV10": -0.13}}], "notes": ["Si113–O115 parted between intermediate 3 and the path's end, along a rough scan that rose by 0.03 eV at most and stayed below the highest saddle.", "Where two minima follow each other on the path, the saddle between them wasn't located. They can differ in conformation or in bonding.", "No rate is given, since the barrier or the vibrations that were calculated don't support one.", "HSE06-D3(BJ)'s exact exchange is on VASP's coarser grid (PRECFOCK = Fast). "], "states": {"about": "All of these are r²SCAN+rVV10's, unless a key names another method. An atom's number is its place in the cell, and a bonded neighbour is any atom within about 1.3 times the sum of the covalent radii, which at a saddle can be a mere contact. Energies count from the surface before the step, with any arriving gas far away. An imaginary wavenumber is from DFT's curvature along a direction that the optimiser's model gave, so its size is roughly a lower limit. Stiff vibrations are the harmonic ones above 1300 cm⁻¹, of the atoms around the reacting bonds alone. A slab's gap and edges are those of the whole thin slab at its k-points, surface states and underside included, so they aren't the material's own. Where a molecule has no bound empty level, its LUMO is a state of its box. The dipole is the whole cell's, and is positive where its positive end is on top. Bader's charges are from VASP's smooth valence density, in basins that critic2 found, and in tests lay up to 0.23 e from those of our DFT code (about 6% of Si's, and 10% of H's). ", "in_order": [{"state": "the surface before the step", "is": "a minimum", "lengths_Å": {"O105–H109": 0.96}, "stiff_vibrations_per_cm": [3773], "bonded_neighbours_Å": {"O105": "H109 0.96, Si81 1.63", "H109": "O105 0.96"}, "bader_charges_e": {"O105": -1.49, "H109": 0.69}, "gap_eV": {"r²SCAN+rVV10": 6.71, "HSE06-D3(BJ)": 7.75}, "band_edges_from_the_vacuum_eV": {"r²SCAN+rVV10": {"highest_filled": -8.31, "lowest_empty": -1.6}, "HSE06-D3(BJ)": {"highest_filled": -9.2, "lowest_empty": -1.44}}, "dipole_e_Å": -0.1}, {"state": "the first arriving gas", "is": "a molecule of SiC₄H₁₂O₄", "lengths_Å": {"Si113–O115": 1.62}, "stiff_vibrations_per_cm": [1471, 1490, 1494, 3000, 3068, 3104], "bonded_neighbours_Å": {"Si113": "O130 1.62, O120 1.62, O125 1.62, O115 1.62", "O115": "C114 1.42, Si113 1.62"}, "bader_charges_e": {"Si113": 3.21, "O115": -1.39}, "homo_lumo_gap_eV": {"r²SCAN+rVV10": 6.71, "HSE06-D3(BJ)": 7.32}}, {"state": "the second arriving gas", "is": "a molecule of NH₃", "lengths_Å": {"N134–H135": 1.01}, "stiff_vibrations_per_cm": [1663, 1665, 3449, 3570, 3574], "bonded_neighbours_Å": {"N134": "H136 1.01, H135 1.01, H137 1.01", "H135": "N134 1.01"}, "bader_charges_e": {"N134": -1.23, "H135": 0.41}, "homo_lumo_gap_eV": {"r²SCAN+rVV10": 6.21, "HSE06-D3(BJ)": 6.75}}, {"state": "the adsorbed complex", "is": "a minimum off the path, the lowest that was found with the gas whole, which may lie at another site", "energy_eV": -1.78, "lengths_Å": {"H135–O115": 5.95, "N134–H135": 1.02, "Si113–O115": 1.63, "N134–H109": 1.64, "O125–H102": 1.7}, "bonded_neighbours_Å": {"H102": "O98 0.98", "H109": "O105 1.02", "Si113": "O120 1.62, O130 1.62, O125 1.63, O115 1.63", "O115": "C114 1.44, Si113 1.63", "O125": "C124 1.44, Si113 1.63", "N134": "H137 1.01, H136 1.02, H135 1.02", "H135": "N134 1.02"}, "bader_charges_e": {"H102": 0.7, "H109": 0.69, "Si113": 3.21, "O115": -1.38, "O125": -1.39, "N134": -1.31, "H135": 0.47, "sum over the atoms from the gas": 0.13}, "gap_eV": {"r²SCAN+rVV10": 5.86, "HSE06-D3(BJ)": 6.67}, "dipole_e_Å": 0.83}, {"state": "the path's start", "is": "a minimum", "energy_eV": -1.56, "lengths_Å": {"H109–N134": 1.6, "H135–O115": 5.04, "Si113–O105": 3.29, "N134–H135": 1.02, "O105–H109": 1.03, "Si113–O115": 1.63}}, {"state": "saddle 1", "is": "a saddle", "energy_eV": -1.16, "lengths_Å": {"H109–N134": 1.19, "H135–O115": 3.17, "Si113–O105": 2.33, "N134–H135": 1.02, "O105–H109": 1.31, "Si113–O115": 1.67}, "angles_deg": {"H135–N134–H109": 108, "O105–H109–N134": 169, "N134–H135–O115": 89, "Si113–O115–H135": 102, "H109–O105–Si113": 100, "O115–Si113–O105": 75}, "bonded_neighbours_Å": {"O105": "Si81 1.59", "H109": "N134 1.19", "Si113": "O125 1.65, O130 1.65, O120 1.66, O115 1.67", "O115": "C114 1.44, Si113 1.67", "N134": "H136 1.02, H137 1.02, H135 1.02, H109 1.19", "H135": "N134 1.02"}, "bader_charges_e": {"O105": -1.51, "H109": 0.59, "Si113": 3.21, "O115": -1.36, "N134": -1.34, "H135": 0.53}, "gap_eV": {"r²SCAN+rVV10": 5.63, "HSE06-D3(BJ)": 6.5}, "dipole_e_Å": 0.71}, {"state": "intermediate 1", "is": "a minimum", "energy_eV": -1.67, "lengths_Å": {"H109–N134": 1.04, "H135–O115": 2.68, "Si113–O105": 1.75, "N134–H135": 1.04, "O105–H109": 1.84, "Si113–O115": 1.76}}, {"state": "intermediate 2", "is": "a minimum", "energy_eV": -1.71, "lengths_Å": {"H109–N134": 1.03, "H135–O115": 1.48, "Si113–O105": 1.68, "N134–H135": 1.11, "O105–H109": 3.66, "Si113–O115": 1.84}}, {"state": "saddle 2", "is": "a saddle", "energy_eV": -1.69, "lengths_Å": {"H109–N134": 1.02, "H135–O115": 1.18, "Si113–O105": 1.66, "N134–H135": 1.32, "O105–H109": 3.73, "Si113–O115": 1.93}, "angles_deg": {"H135–N134–H109": 115, "O105–H109–N134": 40, "N134–H135–O115": 176, "Si113–O115–H135": 104, "H109–O105–Si113": 100, "O115–Si113–O105": 80}, "bonded_neighbours_Å": {"O105": "Si81 1.60, Si113 1.66", "H109": "N134 1.02", "Si113": "O130 1.66, O105 1.66, O120 1.67, O125 1.72, O115 1.93", "O115": "H135 1.18, C114 1.43, Si113 1.93", "N134": "H136 1.01, H137 1.02, H109 1.02, H135 1.32", "H135": "O115 1.18, N134 1.32"}, "bader_charges_e": {"O105": -1.62, "H109": 0.52, "Si113": 3.23, "O115": -1.28, "N134": -1.3, "H135": 0.61}, "gap_eV": {"r²SCAN+rVV10": 5.46, "HSE06-D3(BJ)": 6.36}, "dipole_e_Å": 0.71}, {"state": "intermediate 3", "is": "a minimum", "energy_eV": -1.69, "lengths_Å": {"H109–N134": 1.02, "H135–O115": 1.1, "Si113–O105": 1.65, "N134–H135": 1.44, "O105–H109": 3.8, "Si113–O115": 1.99}}, {"state": "the path's end", "is": "a minimum", "energy_eV": -1.79, "lengths_Å": {"H109–N134": 1.02, "H135–O115": 1.01, "Si113–O105": 1.61, "N134–H135": 1.68, "O105–H109": 4.01, "Si113–O115": 3.07}, "bonded_neighbours_Å": {"O105": "Si113 1.61, Si81 1.62", "H109": "N134 1.02", "Si113": "O105 1.61, O130 1.62, O120 1.63, O125 1.64", "O115": "H135 1.01, C114 1.42", "N134": "H136 1.01, H137 1.02, H109 1.02", "H135": "O115 1.01"}, "bader_charges_e": {"O105": -1.62, "H109": 0.47, "Si113": 3.22, "O115": -1.25, "N134": -1.3, "H135": 0.67}, "gap_eV": {"r²SCAN+rVV10": 5.65, "HSE06-D3(BJ)": 6.44}, "dipole_e_Å": 0.94}, {"state": "the surface after the step", "is": "a minimum", "lengths_Å": {"Si113–O105": 1.62}, "bonded_neighbours_Å": {"O105": "Si113 1.62, Si81 1.63", "Si113": "O130 1.61, O105 1.62, O120 1.64, O125 1.64"}, "bader_charges_e": {"O105": -1.62, "Si113": 3.21}, "gap_eV": {"r²SCAN+rVV10": 6.45, "HSE06-D3(BJ)": 7.41}, "band_edges_from_the_vacuum_eV": {"r²SCAN+rVV10": {"highest_filled": -7.26, "lowest_empty": -0.81}, "HSE06-D3(BJ)": {"highest_filled": -8.13, "lowest_empty": -0.72}}, "dipole_e_Å": 0.63}, {"state": "the first leaving gas", "is": "a molecule of CH₄O", "lengths_Å": {"H135–O115": 0.96}, "stiff_vibrations_per_cm": [1370, 1464, 1485, 1501, 2982, 3036, 3112, 3798], "bonded_neighbours_Å": {"O115": "H135 0.96, C114 1.42", "H135": "O115 0.96"}, "bader_charges_e": {"O115": -1.15, "H135": 0.6}, "homo_lumo_gap_eV": {"r²SCAN+rVV10": 6.38, "HSE06-D3(BJ)": 7.05}}, {"state": "the second leaving gas", "is": "a molecule of NH₃", "lengths_Å": {"H109–N134": 1.01}, "stiff_vibrations_per_cm": [1663, 1665, 3451, 3571, 3576], "bonded_neighbours_Å": {"H109": "N134 1.01", "N134": "H109 1.01, H137 1.01, H136 1.01"}, "bader_charges_e": {"H109": 0.4, "N134": -1.22}, "homo_lumo_gap_eV": {"r²SCAN+rVV10": 6.21, "HSE06-D3(BJ)": 6.75}}]}, "structures": {"about": "Positions in Å of the reacting groups and the atoms that hold them, with the vacuum along +z. The slab is periodic in its plane, so two bonded atoms may be printed a cell apart. The minima and saddles are r²SCAN+rVV10's."}, "notes_on_the_results": {"doubts": ["Another proposed path, which might be lower, came to nothing in DFT. The path has a hump, at which no saddle was found."]}, "run_times": ["search for the step's paths with the learned potential PET-MAD and D3(BJ) (137 atoms): 12,646 s on 16 vCPUs (AMD EPYC).", "first guesses at the step's saddles with the learned potential PET-MAD and D3(BJ) (137 atoms): 740 s on 16 vCPUs (AMD EPYC).", "searches for saddles and their ends with a learned potential, and not DFT, 3 runs (137 atoms): 60 to 661 s each on one shared H100.", "relaxations with a learned potential, and not DFT, 2 runs (127 to 137 atoms): 54 to 76 s each on one shared H100.", "checks of the proposed structures with the learned potential PET-MAD and D3(BJ), 2 runs (137 atoms): 46 to 356 s each on 8 vCPUs (AMD EPYC).", "search for the lowest product with the learned potential PET-MAD and D3(BJ) (137 atoms): 491 s on 16 vCPUs (AMD EPYC).", "single points of a molecule or a capped cluster in HSE06-D3(BJ), ωB97M-V, r²SCAN+rVV10, in a triple-zeta basis, in PySCF, 6 runs (4 to 21 atoms): 7 to 184 s each on 8 vCPUs (AMD EPYC, Intel Xeon).", "single points of a molecule or a capped cluster in HSE06-D3(BJ), ωB97M-V, r²SCAN+rVV10, in a triple-zeta basis, in PySCF, 4 runs (31 atoms): 224 to 261 s each on 16 vCPUs (AMD EPYC, Intel Xeon)."]}